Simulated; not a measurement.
{"formula": "ZnGaAlTe4", "space_group": "I-4", "property": "relaxed structure and formation energy", "method": {"name": "r²SCAN+rVV10", "program": "dft", "known_error": "On compounds with a large volume per atom in our tests, it missed measured formation enthalpies by 0.06 eV per atom and volumes by 1.7% on average. Its competing phases and elements may have used any of our builds. Put on one zero, their energies agreed within 0.13 meV per atom in nine of ten, but about one magnetic run in fifty ended in another state."}, "notes": ["A learned potential took the relaxation's first steps, and DFT finished it. No distortion of lower symmetry was looked for, except any that an order of spins or orbitals brings, so the crystal may be unstable against one.", "The values with spin–orbit coupling rest on a further run, with no atom moved. All the others leave it out.", "The hull is built from a list of measured and predicted phases of these elements, in the same method. Most of those were relaxed by a learned potential and then loosely by DFT, which in a few left the potential's cell as it was.", "Our list of phases has no other structure of this formula, so none was compared.", "The gap in r²SCAN+rVV10 is typically 20 to 30% too narrow, by our tests.", "With spin–orbit coupling a gap in r²SCAN+rVV10 is usually too narrow, so it needn't be nearer the real one than the gap without."], "structure": {"cell": {"a": 5.988, "c": 11.8}, "sites": [["Zn", "2a", 0, 0, 0], ["Ga", "2b", 0, 0, 0.5], ["Al", "2c", 0, 0.5, 0.25], ["Te", "8g", 0.2336, 0.2634, 0.6335]], "relaxed_in": "r²SCAN+rVV10", "before_relaxation": {"source": "a calculated one, made by putting other elements into a structure from the Materials Project or the Crystallography Open Database and relaxing it with the learned potential PET-OMat", "space_group": "I-4", "cell": {"a": 6.1, "c": 11.925}, "sites": [["Zn", "2a", 0, 0, 0], ["Ga", "2b", 0, 0, 0.5], ["Al", "2c", 0, 0.5, 0.25], ["Te", "8g", 0.2354, 0.262, 0.6339]]}}, "values": {"formation_energy_eV_per_atom": -0.498, "energy_above_hull_meV_per_atom": 1, "cohesive_energy_eV_per_atom": 3.14, "band_gap_eV": 1.35, "gap_is_direct": false, "least_direct_gap_eV": 1.61, "density_g_per_cm3": 5.28, "volume_Å3_per_atom": 30.22, "magnetic_order": "none", "formation_energy_with_spin_orbit_eV_per_atom": -0.489, "band_gap_with_spin_orbit_eV": 1.09, "least_direct_gap_with_spin_orbit_eV": 1.34, "dimensions_of_bonding": 3, "is_polar": false, "nearest_neighbours_Å": {"Al–Te": 2.63, "Ga–Te": 2.63, "Zn–Te": 2.65}, "neighbours": {"Zn": "4 Te at 2.65 Å [ZnTe₄ tetrahedron]", "Ga": "4 Te at 2.63 Å [GaTe₄ tetrahedron]", "Al": "4 Te at 2.63 Å [AlTe₄ tetrahedron, angles 106 to 117°]", "Te": "1 Al at 2.63 Å, 1 Ga at 2.63 Å and 1 Zn at 2.65 Å"}, "lowest_mixture_of_other_formulas": [{"formula": "ZnAl2Te4", "space_group": "I-4", "share_of_atoms": 0.5, "formation_energy_eV_per_atom": -0.552, "structure_is_from": "the Materials Project"}, {"formula": "ZnGa2Te4", "space_group": "I-4", "share_of_atoms": 0.5, "formation_energy_eV_per_atom": -0.447, "structure_is_from": "the Materials Project"}], "energy_above_that_mixture_meV_per_atom": 1}, "notes_on_the_results": {"notes": ["Through its 4 Te, Zn shares corners with 4 Ga and 4 Al. Through its 4 Te, Ga shares corners with 4 Zn and 4 Al. Through its 4 Te, Al shares corners with 4 Zn and 4 Ga.", "The formation energy is relative to hcp Zn, α-Ga, fcc Al and trigonal Te.", "The relaxed crystal is itself among the listed phases, one from OQMD.", "No moments survive from a start with parallel spins.", "The band gap is indirect, from Γ to the zone-boundary point k = (0, 0, 1). The least direct gap lies at Γ. Here k is in the reciprocal axes of the conventional cell."]}, "run_times": {"relaxation_and_ground_state": ["The learned potential PET-MAD, first guess at the structure, which DFT may not use (7 atoms): 9 s on 4 vCPUs (AMD EPYC).", "r²SCAN+rVV10 single point, 3 runs (7 atoms): from 14 s (32 k-points) to 16 s (200 k-points) on 4 vCPUs (AMD EPYC), summing to 45 s.", "r²SCAN+rVV10 relaxation (7 atoms, 4×4×4 k-mesh, 6 steps): 16 s on 4 vCPUs (AMD EPYC).", "r²SCAN+rVV10 single point with band energies, 2 runs (7 atoms, 4×4×4 k-mesh): 17 s (bands at 27 k-points) and 19 s (bands at 62 k-points) on 4 vCPUs (AMD EPYC).", "r²SCAN+rVV10+SOC single point with band energies (7 atoms, 32 k-points, bands at 8 k-points): 42 s on 4 vCPUs (AMD EPYC).", "r²SCAN+rVV10+SOC single point with band energies (7 atoms, 32 k-points, with a search for the band edges over many further k-points): 13 s on 16 vCPUs (AMD EPYC).", "Together these used 13 vCPU-minutes."]}}